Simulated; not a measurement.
{"formula": "CaPd3Cu2", "space_group": "P6/mmm", "property": "orbital make-up of the electronic states", "method": {"name": "r²SCAN, with Löwdin's projections of the states", "program": "our DFT code", "known_error": "In our tests on 61 crystals, our DFT code and VASP agreed within 0.05 eV on a centre and 1 point on a share nine times in ten, but another choice of orbitals often changes a share by 10 to 60% of itself, and typically moves a centre by 0.1 eV, or by 0.3 for an early metal's d and 0.7 for a metal's p."}, "notes": ["Our DFT code projects the states on free atoms' orbitals, made orthogonal by Löwdin's method, and our own script averages over energy, so counts and shares are approximate.", "A shell's centre is the mean energy of the middle 80% of its filled states, over all its element's atoms, and its marks are the means around their 10% and 90% points. Its count includes its share of the bonds, so a formally empty shell has one too.", "Energies are from the Fermi level, and states are counted down to −12 eV. A shell may have gaps between its marks, so its centre is a mean and needn't be a level. Weight in a distant band can pull a mark far out, and the centre too.", "Densities of states are of both spins, and are converged to about 5%, except beside narrow peaks and in dips. Those at the Fermi level are averaged over about 0.1 eV, so beside a steep edge they take in its tail.", "The rest of the states lies in shells that aren't named, such as most elements' outer s, or in no orbital, as between the atoms. Most metals' empty p shells aren't projected on, so their neighbours' counts and shares take in part of that weight.", "The empty d shell of Ca is projected on for the shares, and not for the counts.", "The d shell of Ca is wide enough to take in part of the neighbours' states, so its weight at the Fermi level can be too high."], "structure": {"cell": {"a": 5.346, "c": 4.073}, "sites": [["Ca", "1a", 0, 0, 0], ["Pd", "3g", 0.5, 0, 0.5], ["Cu", "2c", "1/3", "2/3", 0]], "relaxed_in": "r²SCAN", "starting_structure": "a calculated one from the Alexandria database"}, "values": {"filled_shells": {"Pd 4d": {"electrons_per_atom": 9.5, "centre_eV": -2.69, "lower_mark_eV": -4.5, "upper_mark_eV": -0.9}, "Cu 3d": {"electrons_per_atom": 9.8, "centre_eV": -2.33, "lower_mark_eV": -3.8, "upper_mark_eV": -1.1}}, "states_at_the_fermi_level_per_eV_per_atom": 0.37, "mean_states_per_eV_per_atom_in_ranges_from_the_fermi_level": {"−1.5 to 0 eV": 1.26, "−0.3 to 0 eV": 0.47, "0 to 0.3 eV": 0.33, "0 to 1.5 eV": 0.3}, "shares_at_the_fermi_level_percent": {"Pd 4d": 51, "Cu 3d": 10, "Ca 3d": 5, "the rest": 34}, "states_at_the_fermi_level_per_eV_per_atom_of_its_element": {"Ca 3d": 0.11, "Pd 4d": 0.37, "Cu 3d": 0.11}}, "ground_state": {"method": "r²SCAN", "program": "our DFT code", "energy_above_hull_meV_per_atom": 44, "magnetic_order": "none"}, "notes_on_the_results": {"notes": ["Within 1.5 eV of the Fermi level the density of states, per eV and atom and averaged over about 0.1 eV, is highest (3.30) at the lower end of that range. Within 1.5 eV of the Fermi level it is lowest (0.26) at +0.45 eV."]}, "run_times": {"this_property": ["Our DFT code, r²SCAN single point with density of states, 2 runs (6 atoms, 576 k-points, 3,136-point k-mesh for the density of states): 16 to 26 s each on 4 vCPUs (AMD EPYC).", "Of these, the runs added for the analysis of the shells (methods run: r²SCAN) used 64 vCPU-seconds.", "Of these, the runs added for the analysis of the Fermi level (methods run: r²SCAN) used 1.7 vCPU-minutes.", "A calculation may also rest on runs that weren't added for it."]}}